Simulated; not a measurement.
{"formula": "W2N3", "space_group": "P6_3/mmc", "property": "phonon-limited electrical resistivity", "method": {"name": "An attempt at harmonic phonons and their coupling to the electrons by linear response in r²SCAN, without spin–orbit coupling, and then at the Boltzmann equation, whose result our own script scales to the converged plasma energy", "program": "dft", "known_error": "In our tests, several metals that have been made had an imaginary phonon in PBEsol, and of the 48 that didn't, three had one in r²SCAN."}, "notes": ["The DFT code relaxed the crystal again in r²SCAN, where its volume is 3.5% larger and its cell's proportions change by 3%. Linear response gave its harmonic phonons and their coupling to the electrons, on a mesh that stands for a supercell 14 Å wide. The electrons' smearing of 0.4 eV, with which the phonons were calculated, can hide a weak charge-density wave. For the sums over the Fermi surface, the phonons and their coupling were interpolated onto a much denser mesh.", "The second relaxation and the linear response have no dispersion forces.", "The remaining notes are on the crystal's structure and ground state.", "A real form can lie above another if it is made at high pressure or temperature. DFT can also misrank two forms, as r²SCAN puts rutile above anatase, and hcp Co above bcc."], "caution": "Some of these results are doubtful; see the notes after them.", "structure": {"cell": {"a": 2.889, "c": 15.406}, "sites": [["W", "4f", "1/3", "2/3", 0.6553], ["N", "2c", "1/3", "2/3", 0.25], ["N", "4f", "1/3", "2/3", 0.0833]], "relaxed_in": "r²SCAN+rVV10", "starting_structure": "a calculated one from the Materials Project"}, "values": {"resistivity_300K_microohm_cm": null}, "ground_state": {"method": "r²SCAN+rVV10", "program": "dft", "energy_above_hull_meV_per_atom": 380, "magnetic_order": "none"}, "notes_on_the_results": {"notes": ["No value is given. Its phonons are real at the calculated wavevectors but come out imaginary between them, as they do in a crystal that is nearly unstable, or on a mesh that is too coarse. There were 2 runs, in which the phonons' mesh, the k-points and the Fermi surface's mesh stood for supercells of the following widths. At 12, 35 and 93 Å, some phonons came out imaginary between the calculated wavevectors, and λ was 2.45. At 14, 29 and 116 Å, some phonons came out imaginary between the calculated wavevectors, and λ was 1.55. No larger mesh was tried, by our limits on a calculation's memory and time.", "The run's numbers follow all the same. They may be far off.", "By the Boltzmann equation, phonons give a perfect crystal 111 μΩ cm at 300 K, as the inverse of its mean conductivity. It is 78.5 in the plane of a and b, and 641 along c.", "Carriers, in r²SCAN: a plasma energy of 3.72 eV, 0.39 states per eV per atom at the Fermi level, and a root mean square speed of 0.40 × 10⁶ m/s. The plasma energy is a root mean square over directions. It is 4.44 in the plane of a and b, and 1.45 along c. The density of states is averaged over much less than 0.1 eV, and a mean over that range differs from it.", "Scattering: λ = 1.55, and λ_tr = 1.52 with each collision counted by how much it turns the current. Half of λ_tr comes from phonons under 13.6 meV. The lifetime, by Drude's formula, is 3.19 fs.", "In μΩ cm, the resistivity is 1207 λ_tr over the square of the plasma energy in eV, times 0.90 for how fully 300 K excites the phonons, and times 0.92 for the rest: the current favours the states that scatter least, and the bands change within kT of the Fermi level. With only the temperature and the phonons' excitation changed, as in Ziman's formula, it rises by 0.391% per K at 300 K, and falls to 17.7 μΩ cm at 77 K, where that formula errs high. Half of the resistivity at 77 K comes from phonons under 9.5 meV.", "The mean free path, weighted by the current, is 1.53 nm. That is so short that a real crystal's resistivity would begin to saturate, below this value. A square wire 8 nm wide along the best of three directions at right angles would have 87.6 μΩ cm, if its walls scatter every electron diffusely. Wires in other directions may differ: in our two tests on cubic metals, they gave up to 7% more in NiAl, and about twice as much in ReO₃.", "By Drude's formula, the resistivity is scaled from the plasma energy on the Fermi surface's mesh to the converged one. The mean free path isn't scaled, and its change with the mesh isn't given. With an eighth of the points on the mesh for the Fermi surface, the resistivity comes out within 1%, and changes by up to 5% along single directions, and the wire's differs by 1%. The full mesh's density of states is within 3% of the converged one. These numbers are from the run at 14, 29 and 116 Å. At q = (0, 0, 0.5) and q = (0.5, 0, 0.5) in the reciprocal axes of the cell that is given, where a distortion would double the primitive cell, the phonons are merely interpolated, so an instability there could be missed. The usual correction of the interpolated phonons, from a finer mesh of k-points, couldn't be had, so they are interpolated plainly, which can put λ a fifth or more off.", "Its λ is over 1.3, and one so large is often overstated. In our test, three compounds with one got about two to four times the λ that measurements give. The resistivity rises with λ. Spin–orbit coupling is left out, which may matter with W.", "The remaining notes are on the crystal's structure and ground state.", "The crystal lies 380 meV per atom above another structure of this formula, one from the Materials Project in space group Cm."]}, "run_times": {"this_property": ["r²SCAN single point (10 atoms, 128 k-points): 5 s on 4 vCPUs (Intel Xeon 6975P-C).", "r²SCAN relaxation, 2 runs (10 atoms): 20 s (507 k-points, 8 steps) and 30 s (1,156 k-points, 3 steps) on 4 vCPUs (Intel Xeon).", "r²SCAN DFPT electron–phonon coupling with its ground state, Boltzmann resistivity and Eliashberg equations, 2 runs (10 atoms): 20 min (432 k-points, 16-point q-mesh, 8,192-point fine k- and q-mesh) and 24 min (200 k-points, 25-point q-mesh, 12,800-point fine k- and q-mesh) on 60 vCPUs (AMD EPYC).", "Together these used 43 vCPU-hours."]}}